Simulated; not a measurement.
{"formula": "MnInAlTe4", "space_group": "I-4", "property": "lattice thermal conductivity", "of": {"temperature_K": 600}, "method": {"name": "the phonons' Boltzmann equation with three-phonon, four-phonon and isotope scattering but none by spins, and wave-like tunnelling between branches, on forces from r²SCAN+rVV10", "program": "The DFT code, phono3py 4.13 and FourPhonon 1.3, with our own scripts for the force constants", "known_error": "In our test of r²SCAN near 300 K on 44 crystals that are bonded in three dimensions, it lay typically 13% above single crystals' measured values and 50% above polycrystals', and one in ten was off by a factor of 2. None of those was a metal or a magnet, or held hydrogen."}, "notes": ["In and Al are ordered here on sites with like surroundings, over which a real sample may mix them at random. The conductivity is the ordered model's. Scattering by disorder is left out, so the disordered alloy's may be several times lower, above all where it mixes unlike masses.", "The conductivity is a mean over directions, for the perfect lattice as it is at 0 K, whether or not that survives to this temperature.", "The force constants were fitted to the forces in 100 randomly displaced supercells, with Born charges found by perturbation theory with PBEsol+U, on the crystal as relaxed in that, with a U of 3.9 eV on Mn.", "The strongest bonds set the cubic forces' share, which says little of a loosely held atom.", "The carriers' medians are weighted by the heat that each mode carries, and that of the free path needn't be the product of the other two. These medians follow whichever modes still carry the heat, so more scattering can raise them.", "Branches are counted from the lowest at each wavevector.", "The phonons' mesh has 1,694 wavevectors, and a listed mode's share of the heat is that of all its equivalent wavevectors together. The modes nearest Γ also stand for the longer waves that the mesh misses, so their shares, and those of the lowest frequencies, depend on the mesh. The four-phonon rates are sampled at random, so the lifetime and share of a mode that is scattered mostly that way can be far off.", "Tunnelling between branches is in the conductivity, and is left out of the shares of the heat and of the medians.", "The heat capacity and the diffusivity too are the vibrations' alone.", "Wavevectors q are in the reciprocal axes of the conventional cell.", "The values leave out spin–orbit coupling.", "The remaining notes are on the crystal's structure and ground state.", "Without a U, the gap in r²SCAN+rVV10 of a compound with moments on an open d shell can be several times too narrow.", "With spin–orbit coupling a gap in r²SCAN+rVV10 is usually too narrow, so it needn't be nearer the real one than the gap without.", "r²SCAN+rVV10 can choose the wrong magnetic order, or give one to a crystal that really has none."], "caution": "Some of these results are doubtful; see the notes after them.", "structure": {"cell": {"a": 6.228, "c": 11.97}, "sites": [["Mn", "2a", 0, 0, 0], ["In", "2b", 0, 0, 0.5], ["Al", "2c", 0, 0.5, 0.25], ["Te", "8g", 0.2363, 0.2533, 0.8603]], "relaxed_in": "r²SCAN+rVV10", "starting_structure": "a calculated one, made by putting other elements into a structure from the Materials Project or the Crystallography Open Database and relaxing it with the learned potential PET-OMat"}, "values": {"conductivity_W_per_m_K": 1.6, "conductivity_by_axis_W_per_m_K": {"a": 1.5, "b": 1.5, "c": 2.0}, "isotopically_pure_conductivity_W_per_m_K": 1.6, "conductivity_in_100_nm_grains_W_per_m_K": 1.1, "conductivity_by_axis_within_one_100_nm_grain_W_per_m_K": {"a": 1.0, "b": 1.0, "c": 1.4}, "frequency_below_which_heat_is_carried_in_100_nm_grains_cm-1": {"50%": 31, "90%": 61}, "percent_of_heat_by_the_lowest_three_branches_in_100_nm_grains": 82, "lattice_thermal_diffusivity_mm2_per_s": 1.3, "isochoric_heat_capacity_MJ_per_m3_K": 1.23, "heat_carriers": {"median_free_path_nm": 40, "median_speed_km_per_s": 1.6, "median_lifetime_ps": 22, "percent_of_heat_capacity_that_carries_half_the_heat": 1.1}, "frequency_below_which_heat_is_carried_cm-1": {"50%": 27, "90%": 54}, "percent_of_heat_by_frequency_cm-1": {"0 to 10": 7, "10 to 20": 23, "20 to 30": 27, "30 to 40": 24, "40 to 50": 7, "50 to 60": 4, "60 to 70": 4, "over 70": 3}, "percent_of_heat_by_branch": {"1": 35, "2": 30, "3": 22, "4": 1, "5": 1, "6": 2, "7 to 21": 7}, "modes_that_carry_the_most_heat": [{"branch": 3, "at": "q = (1/11, 0, 1/7)", "equivalent_wavevectors": 8, "frequency_cm-1": 21, "speed_km_per_s": 3.1, "lifetime_ps": 33, "percent_of_heat": 2.8}, {"branch": 3, "at": "q = (1/11, 0, 0)", "equivalent_wavevectors": 4, "frequency_cm-1": 14, "speed_km_per_s": 2.8, "lifetime_ps": 58, "percent_of_heat": 2.4}, {"branch": 1, "at": "q = (1/11, 0, 1/7)", "equivalent_wavevectors": 8, "frequency_cm-1": 8, "speed_km_per_s": 1.4, "lifetime_ps": 140, "percent_of_heat": 2.3}, {"branch": 1, "at": "q = (1/11, 0, 0)", "equivalent_wavevectors": 4, "frequency_cm-1": 9, "speed_km_per_s": 1.8, "lifetime_ps": 140, "percent_of_heat": 2.2}, {"branch": 2, "at": "q = (1/11, 0, 1/7)", "equivalent_wavevectors": 8, "frequency_cm-1": 13, "speed_km_per_s": 2.0, "lifetime_ps": 63, "percent_of_heat": 2.2}, {"branch": 2, "at": "q = (1/11, 0, 0)", "equivalent_wavevectors": 4, "frequency_cm-1": 10, "speed_km_per_s": 2.0, "lifetime_ps": 90, "percent_of_heat": 2.0}, {"branch": 1, "at": "q = (1/11, 1/11, 1/7)", "equivalent_wavevectors": 8, "frequency_cm-1": 12, "speed_km_per_s": 1.8, "lifetime_ps": 75, "percent_of_heat": 1.9}, {"branch": 3, "at": "q = (1/11, 1/11, 1/7)", "equivalent_wavevectors": 8, "frequency_cm-1": 27, "speed_km_per_s": 3.1, "lifetime_ps": 23, "percent_of_heat": 1.8}], "heat_capacity_weighted_anharmonic_linewidth_percent_of_frequency": 3.1, "that_linewidth_without_four_phonon_scattering_percent": 1.7, "cubic_forces_at_classical_thermal_displacements_percent_of_harmonic": 29, "four_phonon_percent_of_heat_carrying_phonons_scattering": 20, "tunnelling_percent_of_conductivity": 4}, "ground_state": {"method": "r²SCAN+rVV10", "program": "dft", "energy_above_hull_meV_per_atom": 0, "magnetic_order": "antiferromagnetic"}, "notes_on_the_results": {"notes": ["The forces are those of the antiferromagnetic state that was calculated, at 0 K. Its spins then have less symmetry than the crystal, so the fit averages the force constants over their domains, and misses the harmonic forces by 0.8%. Heat that the spins carry is left out, and so is their scattering of phonons. That scattering would lower the lattice's part, above all where the spins are disordered. In our test at 300 K, MnF₂, MnO and MnTe, and NiO and Fe₂O₃ with a U, came out at 0.7 to 1.4 times their measured conductivities, but Cr₂O₃ at 3.4 times.", "The conductivity would be 28% higher without four-phonon scattering, and 1% lower in the relaxation-time approximation.", "Our own correction for the longest sound waves, which phono3py's mesh samples poorly, gives 9% of the conductivity.", "The grains' walls are taken to scatter every phonon. The conductivity in grains includes 0.07 W/(m K) of tunnelling, which was calculated again with the walls' scattering added to the modes' widths. The values by axis within one grain include tunnelling.", "Tunnelling isn't calculated again for the mean values without four-phonon scattering and with one isotope of each element, but is held at 0.07 W/(m K).", "By the fitted force constants, the lowest optical mode at Γ is 53 cm⁻¹, moving the atoms mostly perpendicular to c, with 76% of its kinetic energy on Te and 15% on In; and the lowest mode of the waves that double the cell, at q = (1/2, 1/2, 0), is 31 cm⁻¹, with 69% of its kinetic energy on Te and 18% on In. Under 40 cm⁻¹ the fit can be off by tens of cm⁻¹, and can hide a weak instability. A mode can be low because its atoms are heavy, so these shares needn't show which atom is held most loosely.", "A separate calculation of its harmonic spectrum, by frozen waves, found no imaginary mode at its own wavevectors."]}, "run_times": {"this_property": ["Drawing of randomly displaced supercells: 1 s on 4 vCPUs (Intel Xeon).", "r²SCAN+rVV10 single point, 104 runs (spin-polarised): from 16 s (42 atoms, 6 k-points) to 70 s (70 atoms, 6 k-points) on 16 vCPUs (AMD EPYC), summing to 70 min.", "PBEsol+U single point (14 atoms, 24 k-points, spin-polarised): 19 s on 4 vCPUs (AMD EPYC).", "PBEsol+U single point (14 atoms, 90 k-points, spin-polarised): 21 s on 16 vCPUs (AMD EPYC).", "PBEsol+U relaxation (14 atoms, 24 k-points, spin-polarised, 5 steps): 13 s on 16 vCPUs (AMD EPYC).", "PBEsol+U single point with band energies, 2 runs (14 atoms, 90 k-points, spin-polarised): 31 s (bands at 14 k-points) and 65 s (bands at 113 k-points) on 16 vCPUs (AMD EPYC).", "PBEsol+U DFPT permittivity and Born charges with their ground state (14 atoms, 60 k-points, further k-points of its own for the field's response, spin-polarised): 5.9 min on 16 vCPUs (AMD EPYC).", "phono3py and FourPhonon, phonon Boltzmann transport with three-phonon scattering and randomly sampled four-phonon processes, after a fit of force constants to given forces (7 atoms, 1,694 three-phonon q-points): 6.5 min on 16 vCPUs (AMD EPYC).", "Together these used 22 vCPU-hours."]}}